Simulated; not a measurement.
{"formula": "Tl2TeO3", "space_group": "Pban", "property": "band gap", "method": {"name": "HSE06, without phonons or spin–orbit coupling, but for the values that name the coupling", "program": "dft", "known_error": "In our tests on 150 semiconductors to which it gave 1 to 4 eV, HSE06 missed the measured gap by 0.3 eV on average, and was up to about 1 eV too narrow in ionic ones."}, "notes": ["The change that spin–orbit coupling makes to the gap is from HSE06 made self-consistent with it.", "In our tests on 16 gaps under 4 eV, HSE06 with the coupling was 0.2 eV narrower than measured on average, and it can be 1 eV narrower in an ionic crystal.", "Coordinates of k are in the reciprocal axes of the conventional cell."], "structure": {"origin_choice": 2, "cell": {"a": 10.94, "b": 16.508, "c": 5.194}, "sites": [["Tl", "8m", 0.1227, 0.167, 0.2473], ["Tl", "8m", 0.1352, 0.0052, 0.7619], ["Te", "8m", 0.1149, 0.6645, 0.7595], ["O", "8m", 0.0522, 0.1893, 0.7198], ["O", "8m", 0.1035, 0.5535, 0.6847], ["O", "8m", 0.1107, 0.656, 0.1216]], "relaxed_in": "r²SCAN+rVV10", "starting_structure": "a measured one from the Crystallography Open Database"}, "values": {"band_gap_eV": 2.48, "gap_type": "direct", "valence_top_at": "zone-boundary point k = (0, 0, 0.5)", "conduction_bottom_at": "zone-boundary point k = (0, 0, 0.5)", "least_direct_gap_eV": 2.48, "band_gap_with_spin_orbit_eV": 2.39, "least_direct_gap_with_spin_orbit_eV": 2.39}, "ground_state": {"method": "r²SCAN+rVV10", "program": "dft", "energy_above_hull_meV_per_atom": 0, "band_gap_eV": 1.94, "band_gap_with_spin_orbit_eV": 1.85, "magnetic_order": "none"}, "run_times": {"this_property": ["HSE06 single point with band energies, 2 runs (48 atoms, 6 k-points): 18 s (bands at 1 k-point) and 32 s (bands at 6 k-points) on 32 vCPUs (AMD EPYC).", "HSE06+SOC single point with band energies (48 atoms, 6 k-points, bands at 1 k-point): 2.1 min on 32 vCPUs (AMD EPYC).", "Together these used 95 vCPU-minutes."]}}